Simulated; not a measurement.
{"formula": "KLiBe2Cl6", "space_group": "R-3", "property": "spin–orbit splittings at the band edges", "method": {"name": "r²SCAN with spin–orbit coupling", "program": "dft", "known_error": "In our tests on 11 semiconductors with no atom heavier than tellurium, r²SCAN's split-off energies were typically 5% under the measured ones (in Carrier and Wei, arXiv:cond-mat/0403409), while its gaps are usually too narrow, and its spin splittings have had only one test against measurement (Sakano et al., arXiv:1205.3005)."}, "notes": ["The bands, and so the gap, were made self-consistent with spin–orbit coupling, with no atom moved.", "The crystal has an inversion, which with time reversal keeps every level twofold, so no band's spins are split.", "Coordinates of k are in the reciprocal axes of the conventional cell.", "The remaining notes are on the crystal's structure and ground state.", "The gap of a halide in r²SCAN+rVV10 is typically 25 to 35% too narrow, by our tests."], "structure": {"cell": {"a": 6.404, "c": 20.352}, "sites": [["K", "3a", 0, 0, 0], ["Li", "3b", 0, 0, 0.5], ["Be", "6c", 0, 0, 0.2378], ["Cl", "18f", 0.0142, 0.3896, 0.908]], "relaxed_in": "r²SCAN+rVV10", "starting_structure": "a calculated one from the Alexandria database"}, "values": {"r²SCAN_gap_without_the_coupling_eV": 6.56, "r²SCAN_gap_with_the_coupling_eV": 6.56, "valence_top_at": "near k = (0.42, 0.17, 0)", "conduction_bottom_at": "Γ", "valence_spin_splitting_meV": 0, "valence_spin_splitting_coefficient_α_eV_Å": 0, "conduction_spin_splitting_meV": 0, "conduction_spin_splitting_coefficient_α_eV_Å": 0}, "ground_state": {"method": "r²SCAN+rVV10", "program": "dft", "energy_above_hull_meV_per_atom": 62, "magnetic_order": "none"}, "notes_on_the_results": {"notes": ["Without the coupling, neither edge is a threefold level that lies clear of the other bands, so no split-off energy is given."]}, "run_times": {"this_property": ["r²SCAN single point, 2 runs (10 atoms): 4 s (50 k-points) and 6 s (196 k-points) on 4 vCPUs.", "r²SCAN single point with band energies, 2 runs (10 atoms, 50 k-points): 5 s (bands at 18 k-points) and 11 s (bands at 64 k-points) on 4 vCPUs (Intel Xeon).", "r²SCAN+SOC single point with band energies (10 atoms, 50 k-points, with a search for the band edges over many further k-points): 12 s on 16 vCPUs (Intel Xeon).", "Together these used 4.9 vCPU-minutes."]}}